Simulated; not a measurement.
{"formula": "KPO2NH", "space_group": "R-3", "property": "surface energy and band edges", "of": {"face": "(1 1 -2 0)", "termination": "K, with O at 0.26 Å beneath it as cut"}, "method": {"name": "r²SCAN on a slab, with HSE06 for the band edges that are marked so", "program": "dft", "known_error": "In our tests on ten faces, ionisation energies were on average 0.4 eV off in HSE06 and 0.8 in r²SCAN, and up to 1.1 and 1.7 too low (MgO), and seven faces' affinities 0.3 and 0.4 eV off on average, and up to 0.9 and 1.2; the surface energy is untested."}, "notes": ["The band edges are the crystal's own, and leave out the face's states in the gap.", "The cut parts a slightly buckled plane of atoms, and a face that ends in the whole plane can have very different values.", "The slab is bare and stoichiometric. A learned potential (PET-OMat) chose its cut and starting positions, from which r²SCAN relaxed it, with its middle held. A reconstruction may have been missed.", "The remaining notes are on the crystal's structure and ground state.", "The gap in r²SCAN is typically 20 to 30% too narrow, by our tests."], "caution": "Some of these results are doubtful; see the notes after them.", "structure": {"cell": {"a": 12.641, "c": 10.174}, "sites": [["K", "18f", 0.0376, 0.2636, 0.0902], ["P", "18f", 0.0229, 0.1472, 0.6976], ["O", "18f", 0.029, 0.1749, 0.8411], ["O", "18f", 0.0392, 0.2437, 0.6], ["N", "18f", 0.0211, 0.1332, 0.3379], ["H", "18f", 0.0284, 0.1696, 0.43]], "relaxed_in": "r²SCAN", "starting_structure": "a calculated one from the Materials Project", "slab": {"atoms": 108, "thickness_A": 19.0, "surface_cell": {"a": 8.05, "b": 9.96, "gamma": 112.2}}}, "values": {"surface_energy_J_per_m2": 0.38, "ionisation_energy_eV": 6.04, "electron_affinity_eV": -0.03, "ionisation_energy_hse06_eV": 6.83, "electron_affinity_hse06_eV": -0.31, "filled_surface_states_above_valence_top_eV": 0.28, "tensile_surface_stress_averaged_over_directions_N_per_m": 0.1, "outer_atoms_move_out_from_slab_middle_A": {"K": -0.29}}, "ground_state": {"method": "r²SCAN", "program": "dft", "energy_above_hull_meV_per_atom": 0, "magnetic_order": "none"}, "notes_on_the_results": {"notes": ["The slab's lowest empty level lies 0.7 eV below the crystal's conduction band. It isn't counted as a state of the face, since it is bound by under 0.7 eV, if at all, and so probably spreads into the vacuum.", "The gap is wider than any in our tests, so the band edges may be off by more than in those.", "The cut breaks 21.5 K–O (2.82 to 3.25 Å) bonds per nm², besides 5.4 K–N (3.31 Å) contacts, for the two new faces together."]}, "run_times": {"this_property": ["The learned potential PET-OMat, first guess at the structure, which DFT may not use (36 atoms): 10 s on 4 vCPUs (Intel Xeon).", "The learned potential PET-OMat, screening and relaxations of candidate slabs, 4 runs: from 2.1 min (at most 128 atoms, 1 face) to 8.8 min (at most 200 atoms, 6 faces) on 16 vCPUs, summing to 20 min.", "r²SCAN relaxation in a fixed cell, 7 runs (4 k-points, cell with vacuum): from 19 s (72 atoms, 5 steps) to 84 s (216 atoms, 5 steps) on 16 vCPUs (Intel Xeon), summing to 6.2 min.", "r²SCAN single point, 11 runs (cell with vacuum): from 11 s (72 atoms, 4 k-points) to 75 s (216 atoms, 4 k-points) on 16 vCPUs (Intel Xeon), summing to 6.3 min.", "r²SCAN single point, 3 runs (36 atoms): from 12 s (32 k-points) to 20 s (36 k-points) on 4 vCPUs, summing to 47 s.", "r²SCAN single point (72 atoms, 9 k-points, cell with vacuum): 14 s on 16 vCPUs (AMD EPYC).", "r²SCAN single point with band energies, 4 runs (cell with vacuum): from 64 s (108 atoms, 9 k-points, bands at 17 k-points) to 2.3 min (108 atoms, 9 k-points, bands at 20 k-points) on 16 vCPUs, summing to 6.8 min.", "r²SCAN single point with band energies (36 atoms, 3×3×3 k-mesh, bands at 1 k-point): 12 s on 4 vCPUs (Intel Xeon).", "HSE06 single point with band energies (36 atoms, 3×3×3 k-mesh, bands at 1 k-point): 22 s on 16 vCPUs (AMD EPYC).", "HSE06 single point, 4 runs (cell with vacuum): from 38 s (72 atoms, 4 k-points) to 1.8 min (144 atoms, 1 k-point) on 16 vCPUs, summing to 4.9 min.", "r²SCAN relaxation in a fixed cell (72 atoms, 4 k-points, cell with vacuum, 6 steps): 4 s on one H100 GPU.", "Together these used 12 vCPU-hours and 4 s of an H100.", "These runs were for 4 cuts of its faces together."]}}